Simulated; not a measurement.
{"formula": "LaNiPdSn2", "space_group": "P4/nmm", "property": "relaxed structure and formation energy", "method": {"name": "r²SCAN", "program": "dft", "known_error": "On alloys and other crystals with few anions or none in our tests, it missed measured formation enthalpies by 0.05 eV per atom and volumes by 1.5% on average. Its competing phases and elements may have used any of our builds. Put on one zero, their energies agreed within 0.13 meV per atom in nine of ten, but about one magnetic run in fifty ended in another state."}, "notes": ["A learned potential took the relaxation's first steps, and DFT finished it. No distortion of lower symmetry was looked for, except any that an order of spins or orbitals brings, so the crystal may be unstable against one.", "The values with spin–orbit coupling rest on a further run, with no atom moved. All the others leave it out.", "The hull is built from a list of measured and predicted phases of these elements, in the same method. Most of those were relaxed by a learned potential and then loosely by DFT, which in a few left the potential's cell as it was.", "In our tests the cohesive energies of 22 transition metals missed by 0.4 eV per atom on average, and a compound carries its elements' errors in proportion.", "The states at the Fermi level are averaged over about 0.1 eV.", "A label such as Sn1 counts that element's sites, in the structure's order.", "Our list of phases has no other structure of this formula, so none was compared.", "r²SCAN puts grey tin, the reference for Sn, about 0.1 eV per atom too far below white tin, the metal (against the real difference in Mehl et al., arXiv:2010.07168). So a metal's formation energy can be about 0.1 eV too high for each Sn atom, as our fit to measured intermetallics also finds, with a wide scatter. That changes its energy above the hull only where elemental Sn is a competing phase."], "values": {"formation_energy_eV_per_atom": -0.734, "energy_above_hull_meV_per_atom": 0, "cohesive_energy_eV_per_atom": 4.57, "band_gap_eV": 0.0, "states_at_fermi_level_per_eV_per_atom": 0.56, "unenhanced_sommerfeld_coefficient_mJ_per_K2_per_mol_of_atoms": 1.31, "density_g_per_cm3": 8.43, "volume_Å3_per_atom": 21.34, "magnetic_order": "none", "formation_energy_with_spin_orbit_eV_per_atom": -0.733, "band_gap_with_spin_orbit_eV": 0.0, "states_at_fermi_level_with_spin_orbit_per_eV_per_atom": 0.56, "dimensions_of_bonding": 3, "is_polar": false, "nearest_neighbours_Å": {"Ni–Sn": 2.51, "Pd–Sn": 2.69, "La–Sn": 3.41}, "neighbours": {"La": "8 Sn (4 at 3.41 and 4 at 3.45 Å), 4 Pd at 3.43 Å and 4 Ni at 3.49 Å [1 more Sn at 4.00 Å]", "Ni": "5 Sn (1 at 2.51 and 4 at 2.58 Å) and 4 La at 3.49 Å", "Pd": "4 Sn at 2.69 Å, 4 Pd at 3.21 Å and 4 La at 3.43 Å", "Sn1": "4 Ni at 2.58 Å, 4 Sn at 3.21 Å and 4 La at 3.45 Å", "Sn2": "1 Ni at 2.51 Å, 4 Pd at 2.69 Å and 4 La at 3.41 Å [1 more La at 4.00 Å]"}, "lowest_mixture_of_other_formulas": [{"formula": "LaPd2Sn2", "space_group": "P4/nmm", "share_of_atoms": 0.5, "formation_energy_eV_per_atom": -0.861, "structure_is_by_analogy": true}, {"formula": "LaNi2Sn2", "space_group": "P2_1/m", "share_of_atoms": 0.5, "formation_energy_eV_per_atom": -0.578, "structure_is_from": "OQMD"}], "energy_above_that_mixture_meV_per_atom": -14}, "structure": {"origin_choice": 2, "cell": {"a": 4.546, "c": 10.326}, "sites": [["La", "2c", 0.25, 0.25, 0.2488], ["Ni", "2c", 0.25, 0.25, 0.6183], ["Pd", "2a", 0.75, 0.25, 0], ["Sn", "2b", 0.75, 0.25, 0.5], ["Sn", "2c", 0.25, 0.25, 0.8611]], "relaxed_in": "r²SCAN", "before_relaxation": {"source": "a guess, made by putting other elements into another crystal's structure, and relaxing or resizing it with learned potentials", "space_group": "P4/nmm", "origin_choice": 2, "cell": {"a": 4.56, "c": 10.294}, "sites": [["La", "2c", 0.25, 0.25, 0.25], ["Ni", "2c", 0.25, 0.25, 0.6181], ["Pd", "2a", 0.75, 0.25, 0], ["Sn", "2b", 0.75, 0.25, 0.5], ["Sn", "2c", 0.25, 0.25, 0.8625]]}}, "notes_on_the_results": {"notes": ["The formation energy is relative to double hcp La, ferromagnetic fcc Ni, fcc Pd (ferromagnetic in r²SCAN, unlike the real metal; the moments lower that metal by about 10 meV per Pd atom) and grey Sn.", "The relaxed crystal is itself among the listed phases, one built by analogy with a form of LaNiCuSn₂.", "No lower state came from starting with parallel or opposed spins."]}, "run_times": {"relaxation_and_ground_state": ["The learned potential PET-OMat, first guess at the structure, which DFT may not use (10 atoms): 10 s on 4 vCPUs (AMD EPYC).", "r²SCAN single point, 9 runs: from 11 s (10 atoms, 144 k-points, light settings) to 40 s (20 atoms, 72 k-points, spin-polarised, light settings) on 4 vCPUs (AMD EPYC), summing to 3.2 min.", "r²SCAN single point, 2 runs (20 atoms, 72 k-points, spin-polarised, light settings): 16 to 21 s each on 16 vCPUs (AMD EPYC).", "r²SCAN relaxation (10 atoms, 192 k-points, 4 steps): 11 s on 16 vCPUs (AMD EPYC).", "r²SCAN single point with band energies (10 atoms, 216 k-points, bands at 121 k-points): 10 s on 16 vCPUs (AMD EPYC).", "r²SCAN single point with density of states (10 atoms, 147 k-points, 1,176-point k-mesh for the density of states): 10 s on 16 vCPUs (AMD EPYC).", "r²SCAN+SOC single point with density of states (10 atoms, 147 k-points, 1,176-point k-mesh for the density of states): 38 s on 16 vCPUs (AMD EPYC).", "Together these used 42 vCPU-minutes."]}}